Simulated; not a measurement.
{"formula": "PbInNpBr6", "space_group": "P-31c", "property": "Mössbauer parameters", "of": {"nucleus": "237Np"}, "method": {"name": "r²SCAN", "program": "dft", "known_error": "In our tests its isomer shifts missed 6 measured ones by 6 mm/s on average, of a range of 92."}, "notes": ["The parameters are for atoms at rest. They are calculated with harder PAW data than usual. Velocities are for the γ ray of 59.54 keV. They are calculated without the U, on the structure and in the magnetic order that r²SCAN+U gave. The coupling is eQVzz, for the ground level's tabulated quadrupole moment Q of +3886 mb (Stone, IAEA, INDC(NDS)-0833, 2021).", "The isomer shift is against NpAl₂, from the density at the nucleus by a straight line that is fitted to the measured shifts of 6 sites. So few sites, of which only one is in a metal, make the known error itself unsure. The one of Np(VI) was missed by 16 mm/s when it was left out of the fit. We haven't compared this nucleus's calculated couplings with measured ones.", "Spin–orbit coupling is left out, which can move the gradients at and beside Pb, In and Np. In our tests it moved some heavy elements' by next to nothing, and Bi's in Bi₂Se₃ by over half.", "The gradients are those of the magnetic state, whose order, uneven filling of the orbitals or slight distortion can give a site a gradient or an asymmetry that the structure's symmetry forbids.", "The remaining notes are on the crystal's structure and ground state.", "The ground state's moments on neptunium are the spins alone, without the orbital moments that spin–orbit coupling brings. The real moments on neptunium, and their order, may be quite different, or they may vanish.", "With spin–orbit coupling a gap in r²SCAN+U is usually too narrow, so it needn't be nearer the real one than the gap without.", "r²SCAN+U can choose the wrong magnetic order, or give one to a crystal that really has none."], "caution": "The crystal's structure or ground state is in some doubt; see the notes after the results.", "structure": {"cell": {"a": 7.745, "c": 13.684}, "sites": [["Pb", "2c", "1/3", "2/3", 0.25], ["In", "2b", 0, 0, 0], ["Np", "2d", "2/3", "1/3", 0.25], ["Br", "12i", 0.0111, 0.3653, 0.6303]], "relaxed_in": "r²SCAN+U (U = 1 eV on Np)", "starting_structure": "a calculated one from the Alexandria database"}, "values": {"sites": {"Np": {"isomer_shift_mm_per_s": 29, "quadrupole_coupling_mm_per_s": null}}}, "ground_state": {"method": "r²SCAN+U", "program": "dft", "energy_above_hull_meV_per_atom": 38, "magnetic_order": "ferromagnetic", "kind_of_order_is_decided_in_this_method": false}, "notes_on_the_results": {"notes": ["At Np the calculation gives a quadrupole coupling eQVzz of +16.15 mm/s, from Vzz = +8.25 along c and η = 0, with Vzz in 10²¹ V/m².", "No quadrupole coupling is given as a value, since the f shell may be partly filled, and this calculation can't be relied on for which of its orbitals are filled.", "No hyperfine field is given, since at Np it usually comes mostly from the 5f electrons' orbital moment, which needs spin–orbit coupling.", "The remaining notes are on the crystal's structure and ground state.", "The magnetic order is undecided, since the lowest states are too close to rank with confidence. The spins lie 7.7 Å or more apart and hardly couple, so they would be paramagnetic at all but the lowest temperatures.", "The gap depends on the order: in r²SCAN+U and on the same k-points, another state, with opposed spins and no net moment, has a gap that is 0.12 eV wider.", "The electrons with a U may settle in several states, and this is the lowest that a search found in this cell."]}, "run_times": {"this_property": ["r²SCAN single point (18 atoms, 18 k-points, spin-polarised): 1.9 min on 4 vCPUs (Intel Xeon).", "r²SCAN single point (18 atoms, 75 k-points, spin-polarised): 47 s on 16 vCPUs (Intel Xeon).", "r²SCAN single point with electric field gradients (18 atoms, 75 k-points, spin-polarised, 800 eV cutoff): 1.9 min on 16 vCPUs (Intel Xeon).", "Together these used 51 vCPU-minutes."]}}